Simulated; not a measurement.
{"formula": "Ag2(NH3)(N5)2", "space_group": "P2_1/c", "property": "orbital make-up of the electronic states", "method": {"name": "r²SCAN, with Löwdin's projections of the states", "program": "our DFT code", "known_error": "In our tests on 61 crystals, our DFT code and VASP agreed within 0.05 eV on a centre and 1 point on a share nine times in ten, but another choice of orbitals often changes a share by 10 to 60% of itself, and typically moves a centre by 0.1 eV, or by 0.3 for an early metal's d and 0.7 for a metal's p."}, "notes": ["Our DFT code projects the states on free atoms' orbitals, made orthogonal by Löwdin's method, and our own script averages over energy, so counts and shares are approximate.", "A shell's centre is the mean energy of the middle 80% of its filled states, over all its element's atoms, and its marks are the means around their 10% and 90% points. Its count includes its share of the bonds, so a formally empty shell has one too.", "What a shell has below the lowest energy that is counted, as in the 2s bands of N, O and F, is left out, so its count can be short.", "Energies are from the valence-band top, and states are counted down to −12 eV. A shell may have gaps between its marks, so its centre is a mean and needn't be a level. Weight in a distant band can pull a mark far out, and the centre too.", "The shares of the highest filled and the lowest empty state are means over any states that are degenerate with them. Those within 0.3 eV can differ, since a flatter band nearby can outweigh that state.", "The rest of the states lies in shells that aren't named, such as most elements' outer s, or in no orbital, as between the atoms. Most metals' empty p shells aren't projected on, so their neighbours' counts and shares take in part of that weight.", "The remaining notes are on the crystal's structure and ground state.", "The gap in r²SCAN is typically 20 to 30% too narrow, by our tests."], "structure": {"cell": {"a": 9.047, "b": 9.049, "c": 9.928, "beta": 108.55}, "sites": [["Ag", "2a", 0, 0, 0], ["Ag", "2d", 0.5, 0, 0.5], ["Ag", "4e", 0.2405, 0.1752, 0.7447], ["N", "4e", 0.003, 0.6002, 0.1849], ["N", "4e", 0.0128, 0.0408, 0.6546], ["N", "4e", 0.1287, 0.5927, 0.9069], ["N", "4e", 0.1453, 0.1358, 0.3585], ["N", "4e", 0.1881, 0.6382, 0.6078], ["N", "4e", 0.2263, 0.0164, 0.4153], ["N", "4e", 0.3934, 0.6403, 0.4084], ["N", "4e", 0.3996, 0.5378, 0.3162], ["N", "4e", 0.4203, 0.1927, 0.1715], ["N", "4e", 0.4856, 0.0699, 0.2337], ["N", "4e", 0.495, 0.236, 0.0836], ["H", "4e", 0.1512, 0.7257, 0.6533], ["H", "4e", 0.2354, 0.6775, 0.5345], ["H", "4e", 0.2739, 0.5849, 0.6837]], "relaxed_in": "r²SCAN", "starting_structure": "a measured one from the Crystallography Open Database"}, "values": {"filled_shells": {"Ag 4d": {"electrons_per_atom": 9.8, "centre_eV": -2.05, "lower_mark_eV": -4.0, "upper_mark_eV": -0.8}, "N 2p": {"electrons_per_atom": 2.8, "centre_eV": -4.64, "lower_mark_eV": -8.1, "upper_mark_eV": -2.4}, "H 1s": {"electrons_per_atom": 0.4, "centre_eV": -7.38, "lower_mark_eV": -8.1, "upper_mark_eV": -5.9}}, "shares_within_0.3_eV_of_the_valence_band_top_percent": {"Ag 4d": 64, "N 2p": 26, "the rest": 10}, "shares_within_0.3_eV_of_the_conduction_band_bottom_percent": {"N 2p": 91, "Ag 4d": 1, "the rest": 8}, "shares_of_the_highest_filled_state_percent": {"Ag 4d": 63, "N 2p": 29, "the rest": 9}, "shares_of_the_lowest_empty_state_percent": {"N 2p": 88, "Ag 4d": 1, "H 1s": 1, "the rest": 10}}, "ground_state": {"method": "r²SCAN", "program": "our DFT code", "energy_above_hull_meV_per_atom": 390, "magnetic_order": "none"}, "run_times": {"this_property": ["Our DFT code, r²SCAN single point with density of states (64 atoms, 3×3×3 k-mesh, 252-point k-mesh for the density of states): 2.1 min on 16 vCPUs (AMD EPYC)."]}}